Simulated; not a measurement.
{"formula": "ScGeSbO6", "space_group": "P4_2nm", "property": "point defect", "of": {"defect": "Ge vacancy"}, "method": {"name": "HSE06 supercell at one k-point, with the atoms held where r²SCAN left them after a search in PBEsol, and corrected for its size", "program": "VASP 6.6.1, with our DFT code for the band gap and the permittivities, and pydefect 0.10.1 for the correction", "known_error": "This sort of defect wasn't checked systematically, but donors' levels deeper than 0.1 eV were 0.3 eV from measured ones on average, and anion vacancies' 0.5 eV; it binds localised holes less deeply than our study in r²SCAN, by up to 2 eV in the widest gaps."}, "notes": ["Charges from +2 to −4 were calculated, in a supercell of 90 atoms whose images lie 10.3 Å apart. There, at one mean-value k-point, away from Γ, VASP relaxed 61 defect structures with PBEsol, and then, with r²SCAN, the best at each charge that the defect held. A relaxation stops, often at its first step in the second functional, once it is predicted to gain under 4 meV more in the first or 8 meV in the second, and that gain is counted. One that runs out of steps may have up to 50 meV left. The size correction (after Kumagai and Oba) uses a static permittivity of 12.4 to 14.9 by axis.", "At a charge of −2 or above, the vacancy's holes can bond the anions around it in many ways. So further starting structures brought those anions together, or moved one towards the empty site. The most promising new structures, if any, were also relaxed in r²SCAN, and count where it finds them clearly lower. A still lower one isn't ruled out.", "Only the nearest neighbours are listed, so longer bonds may be left out.", "The remaining notes are on the crystal's structure and ground state.", "The gap in r²SCAN is typically 20 to 30% too narrow, by our tests."], "caution": "Some of these results are doubtful; see the notes after them.", "values": {"host_band_gap_eV": 3.79, "stable_charges": [1, 0, -4], "further_charges_may_be_stable": true, "transition_levels": [{"charges": "+1/0", "above_valence_band_eV": 0.61, "below_conduction_band_eV": 3.18}, {"charges": "0/-4", "above_valence_band_eV": 1.77, "below_conduction_band_eV": 2.02}]}, "structure": {"cell": {"a": 4.631, "c": 9.16}, "sites": [["Sc", "2a", 0, 0, 0], ["Ge", "2a", 0, 0, 0.332], ["Sb", "2a", 0, 0, 0.6668], ["O", "4c", 0.184, 0.184, 0.4934], ["O", "4c", 0.1955, 0.1955, 0.1784], ["O", "4c", 0.2069, 0.2069, 0.8257]], "relaxed_in": "r²SCAN", "starting_structure": "a calculated one from the Alexandria database"}, "ground_state": {"method": "r²SCAN", "program": "our DFT code", "energy_above_hull_meV_per_atom": 48, "magnetic_order": "none"}, "notes_on_the_results": {"notes": ["VASP then ran HSE06 on eight of the defect's structures and on the perfect cell, with the atoms held. Those are the states that were stable in r²SCAN or might become so, and the hybrid hasn't tested any other charge. The valence-band top is the perfect cell's highest level, moved by r²SCAN's step from its k-point to the true top, and the gap of 3.8 eV is HSE06's by our DFT code. These values leave out spin–orbit coupling, which hardly changes the ground state's gap.", "As the Fermi level rises through the gap, the defect's charge goes from +1 to 0, then −4. (+1/0) lies 0.61 eV above the valence-band top and 3.18 eV below the conduction-band bottom. (0/−4) lies 1.77 eV above the valence-band top and 2.02 eV below the conduction-band bottom. It takes more than one electron at once (negative U), and there the charge −1 lies 0.85 eV higher, −2 lies 0.70 eV higher and −3 lies 0.04 eV higher.", "Counting from the valence-band top, the study from r²SCAN's energies, in the same gap, has (+1/0) at 0.92 eV; (0/−3) at 1.60 eV; (−3/−4) at 1.98 eV. That study's energy at a charge of −3 isn't plain r²SCAN's, whose self-interaction tends to spread a carrier. The trapped hole's energy is taken from its orbital, as calculated in the same structure without that carrier.", "At a charge of −4, its 6 nearest O (at first 1.91 Å away) move about 0.2 Å outwards. At a charge of 0, one O atom nearby moves 1.8 Å, into the empty site, and then has 2 O at 1.43 to 1.48 Å. At a charge of +1, with one unpaired electron and 80% of the atoms' spin on two O, one O atom nearby moves 1.8 Å, into the empty site, and then has 2 O at 1.43 Å.", "At a charge of 0, HSE06 leaves a force of 1.4 eV/Å, net of any in the perfect cell, on an atom, so that state might gain up to some tenths of an eV by relaxing. With self-interaction taken out, the study in r²SCAN traps a hole 1.98 eV from the valence-band top, at a charge of −3. Methods can differ by half an eV or more on such a carrier, even on one structure.", "The study in r²SCAN has these doubts, which the hybrid hasn't tested. With the Fermi level at the valence-band top, Sb on Ge's site and a distant vacancy of Sb together cost 3.5 eV less, so there this vacancy may turn into such a pair.", "HSE06 often makes so wide a gap too narrow, by a few tenths of an eV or, in the widest, by over 2 eV, so levels may lie further from one edge or both than is given, and one just inside the true gap may be missed.", "The remaining notes are on the crystal's structure and ground state.", "The crystal lies 48 meV per atom above another structure of this formula, one from our own calculations in space group P321."]}, "run_times": {"this_property": ["Our DFT code, r²SCAN single point (18 atoms, 75 k-points): 6 s on 4 vCPUs (AMD EPYC).", "Our DFT code, HSE06 single point (18 atoms, 75 k-points): 30 s on 16 vCPUs (AMD EPYC).", "Our DFT code, r²SCAN single point with band energies (18 atoms, 128 k-points, bands at 4 k-points): 9 s on 4 vCPUs (AMD EPYC).", "Our DFT code, r²SCAN DFPT Γ-point phonons, permittivity and Born charges with their ground state (18 atoms, 64 k-points, further k-points of its own for the field's response): 41 s on 16 vCPUs (AMD EPYC).", "pydefect, finite-size charge corrections, 73 runs: 2 to 4 s each on 4 vCPUs, summing to 2.8 min.", "Its runs, timed or not, include those on the perfect crystal, and the semilocal search for the defect's structures."]}}